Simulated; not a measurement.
{"material": "amorphous SiO₂/largely crystalline HfO₂ with an oxide layer of 50% Ag and 50% V", "family": "dipole layers between amorphous silica and largely crystalline hafnia", "design": {"dopant": "Ag", "codopant": "V", "share": 50}, "added_cations_1e14_per_cm2": {"Ag": 3.63, "V": 3.63}, "method": "Learned potentials made this structure. NEP89 quenched the two films, and PET-MAD relaxed them, and then, with every mass set to 25 u, melted the middle of the stack at 5000 K, held it at 3200 K for 4.5 ps, cooled it to 1400 K in 9 ps and then to 100 K, and relaxed it. r²SCAN at 500 eV (PAW, Γ point, dipole correction) then relaxed it for up to 12 steps, towards 0.12 eV/Å. Atoms tagged 0 stayed where the potentials put them, and those tagged 2 moved as one body. The undoped stacks' and crystalline oxides' values were calculated beforehand in the DFT code, with the same PAW files. A threshold shift is the vacuum step of a blank, which is the same stack with a layer of HfO₂, less this stack's.", "check_against_measurements": "This method missed its check: for six elements, differences between mean shifts were 0.32 V off, where 0.25 was allowed and predicting no change gives 0.44. That supports a large change's direction, and not its size. The other quantities are unchecked. No measured shift was compared for Ag. No measured shift was compared for V.", "limits": "There is no silicon channel, gate metal or fixed charge, and the layer was put at the interface by hand. The potentials have no explicit long-range electrostatics. PET-MAD's energies favour large dipoles more than r²SCAN's do, so it probably exaggerates differences between layers. The slab's free faces can set its gap. The melt's height is fixed by an assumed volume for each oxide, which the added thickness mostly repeats.", "note": "This is one small glass. Its step scatters from glass to glass by 0.6 to 1.2 V, depending on the layer, so only the mean of many is a prediction. A state's shares are as the DFT code divides it among the atoms, and another division would give other shares.", "zero_of_the_shifts": "The blank only adds HfO₂ to HfO₂, which should shift nothing, yet its vacuum step lies 0.26 ± 0.05 V from that of the stack with no layer, for an unknown cause. So the zero of these shifts is unsure by about that much, and those from the blank were mostly more negative than the measured ones.", "threshold_shift_of_all_cells_V": {"mean": -0.588, "standard_error": 0.077, "cells": 123, "mean_from_the_stack_with_no_layer": -0.32}, "r2SCAN": {"vacuum_step_hafnia_less_silica_eV": 0.504, "slab_gap_eV": 1.903, "highest_filled_state_shares": {"O": 0.34, "Si": 0.0, "Hf": 0.01, "Ag": 0.57, "V": 0.08}, "lowest_empty_state_shares": {"O": 0.3, "Si": 0.05, "Hf": 0.01, "Ag": 0.35, "V": 0.29}, "threshold_shift_V": -2.164, "largest_force_left_eV_per_angstrom": 0.462, "dopants": {"Ag": {"effective_coordination_number": 2.68, "oxygen_bond_angstrom": 2.253, "share_of_its_oxygens_on_Si": 0.4, "share_of_its_oxygens_on_Hf": 0.3}, "V": {"effective_coordination_number": 3.69, "oxygen_bond_angstrom": 1.721, "share_of_its_oxygens_on_Si": 0.0, "share_of_its_oxygens_on_Hf": 0.73}}, "Si_O_Si_bridges": 45, "oxygens_on_one_Si": 5, "O_O_bonds": 0}, "structure_from_the_learned_potentials": {"cell_angstrom": [10.5, 10.5, 29.0], "elements": "O O O O O O Si O O O O Si O Si O O O O O O Si Si O O O Si O O Si Si O O Si O O O Si Si O O O Si O Si O Si O O O O O Si Si Si O O Si Si O Si O Si O Si O O O Si O O O Si O Hf Hf O O Hf O Hf Hf O O Hf O O Hf O O O O O Hf Hf Hf O O O O O O Hf O Hf O O O Hf O Hf O Hf Hf Hf O O Hf O O O O O O Hf O O O O O O O O Hf O O O Hf Hf O O Hf Hf O O O O O Ag O O O O Ag V V V O O Ag O Ag V O O", "tags": "01110010100100101010101110010100001011001011010001100111001001001101110112221122112222222111111122212222122211122111112121111222112112212122211111111111111111111111", "positions_angstrom": [[5.513, 0.102, 5.419], [9.718, 0.836, 9.856], [10.273, 6.487, 11.956], [5.957, 6.9, 10.252], [1.048, 9.253, 6.182], [4.401, 6.578, 8.307], [4.319, 3.184, 9.398], [0.268, 1.223, 5.378], [9.032, 2.672, 11.745], [9.171, 1.807, 7.364], [7.974, 6.078, 5.25], [3.335, 2.501, 13.884], [6.774, 4.021, 6.228], [9.333, 6.546, 7.991], [8.257, 0.201, 11.971], [2.059, 8.61, 8.496], [8.582, 8.481, 10.752], [5.366, 3.629, 8.31], [9.287, 6.372, 9.589], [2.837, 3.448, 8.869], [5.038, 7.722, 9.225], [8.251, 4.642, 6.028], [5.086, 6.265, 12.728], [7.696, 6.336, 11.963], [4.048, 3.856, 13.209], [6.03, 10.327, 8.433], [4.247, 4.987, 6.265], [6.598, 10.38, 9.978], [10.263, 1.562, 8.516], [2.446, 8.88, 10.045], [8.074, 7.434, 7.437], [4.642, 2.486, 6.011], [9.298, 1.867, 5.744], [9.106, 3.44, 5.306], [0.406, 0.782, 12.249], [2.879, 0.58, 5.918], [7.432, 9.563, 11.181], [1.315, 6.288, 11.453], [4.71, 0.629, 7.892], [7.489, 8.835, 5.323], [3.168, 1.255, 12.79], [4.408, 0.924, 6.302], [2.246, 10.372, 10.652], [1.941, 1.067, 11.733], [7.22, 0.104, 7.379], [3.745, 5.486, 13.398], [5.75, 8.758, 8.196], [9.016, 5.047, 7.418], [2.831, 7.26, 6.362], [1.819, 2.532, 11.025], [4.032, 8.578, 10.148], [1.318, 0.357, 6.298], [1.547, 7.996, 7.089], [1.488, 3.565, 9.846], [2.414, 5.896, 12.559], [1.363, 5.093, 10.333], [7.268, 7.373, 6.003], [4.265, 6.544, 6.685], [10.01, 1.798, 15.867], [5.257, 3.793, 6.697], [1.049, 0.831, 7.835], [6.215, 7.048, 11.85], [5.643, 7.14, 6.043], [7.098, 10.354, 5.768], [4.879, 2.713, 10.744], [1.663, 7.754, 10.878], [0.276, 7.023, 7.371], [9.502, 1.158, 11.475], [4.853, 9.338, 15.303], [0.256, 3.062, 8.968], [8.124, 0.929, 5.106], [8.967, 6.921, 11.081], [1.794, 2.759, 14.286], [0.342, 1.924, 23.463], [0.343, 7.179, 23.462], [5.595, 3.077, 23.885], [9.341, 10.038, 20.304], [5.333, 1.956, 16.974], [9.096, 8.328, 23.886], [9.094, 9.764, 22.358], [0.469, 1.171, 19.743], [2.346, 10.489, 15.689], [2.088, 8.326, 23.888], [7.342, 7.18, 23.467], [7.342, 0.675, 21.877], [3.842, 0.674, 21.875], [2.093, 4.513, 22.365], [5.593, 8.328, 23.894], [9.093, 5.886, 23.835], [4.108, 2.336, 18.554], [5.471, 10.251, 20.247], [0.901, 6.108, 18.152], [3.832, 6.184, 19.845], [1.512, 1.828, 16.115], [7.43, 0.054, 19.65], [1.883, 3.752, 16.781], [7.346, 3.401, 22.07], [3.843, 5.926, 21.88], [0.346, 5.917, 21.882], [5.464, 4.54, 20.26], [0.344, 3.392, 22.073], [3.842, 7.177, 23.466], [5.59, 0.637, 23.832], [2.092, 9.762, 22.357], [4.331, 0.019, 17.654], [0.343, 8.641, 22.063], [2.096, 5.884, 23.836], [5.594, 4.517, 22.361], [6.577, 6.275, 15.793], [3.629, 0.589, 19.657], [8.604, 3.483, 17.605], [5.592, 9.765, 22.362], [9.096, 4.515, 22.364], [6.916, 3.76, 19.255], [6.697, 1.767, 18.81], [1.829, 9.993, 20.057], [2.423, 5.954, 16.605], [3.584, 5.223, 18.08], [2.091, 3.074, 23.893], [0.1, 8.578, 17.673], [3.843, 3.4, 22.076], [8.661, 4.211, 20.22], [2.356, 4.73, 20.315], [2.372, 3.486, 18.806], [7.382, 5.63, 18.469], [9.092, 0.634, 23.83], [3.844, 8.648, 22.077], [0.342, 0.668, 21.878], [0.862, 6.87, 15.507], [5.43, 7.324, 20.002], [7.342, 5.927, 21.882], [9.136, 5.886, 16.809], [7.333, 7.112, 19.834], [9.093, 3.076, 23.89], [5.591, 5.886, 23.834], [8.99, 8.245, 15.479], [7.343, 1.931, 23.459], [9.77, 5.007, 18.684], [7.342, 8.648, 22.076], [2.091, 0.632, 23.829], [3.842, 1.927, 23.461], [0.594, 8.002, 19.514], [2.399, 7.497, 19.893], [7.958, 4.144, 15.071], [0.323, 3.259, 19.093], [3.54, 5.771, 14.936], [7.222, 1.308, 16.283], [6.881, 8.673, 15.521], [9.459, 6.835, 19.774], [1.611, 1.234, 18.026], [7.437, 8.795, 18.819], [9.181, 0.948, 18.336], [6.963, 2.732, 11.194], [7.413, 5.051, 16.412], [10.052, 7.433, 16.425], [8.689, 1.863, 16.988], [6.396, 8.669, 12.104], [3.107, 7.912, 16.891], [6.503, 4.171, 13.491], [6.105, 3.816, 17.163], [9.785, 3.275, 13.855], [3.606, 9.483, 16.366], [2.26, 2.001, 20.307], [4.164, 2.139, 15.271]]}, "structure_after_r2SCAN": {"cell_angstrom": [10.5, 10.5, 29.0], "elements": "O O O O O O Si O O O O Si O Si O O O O O O Si Si O O O Si O O Si Si O O Si O O O Si Si O O O Si O Si O Si O O O O O Si Si Si O O Si Si O Si O Si O Si O O O Si O O O Si O Hf Hf O O Hf O Hf Hf O O Hf O O Hf O O O O O Hf Hf Hf O O O O O O Hf O Hf O O O Hf O Hf O Hf Hf Hf O O Hf O O O O O O Hf O O O O O O O O Hf O O O Hf Hf O O Hf Hf O O O O O Ag O O O O Ag V V V O O Ag O Ag V O O", "tags": "01110010100100101010101110010100001011001011010001100111001001001101110112221122112222222111111122212222122211122111112121111222112112212122211111111111111111111111", "positions_angstrom": [[5.513, 0.102, 5.419], [9.695, 0.834, 9.833], [10.235, 6.502, 11.928], [5.953, 6.926, 10.253], [1.048, 9.253, 6.182], [4.401, 6.578, 8.307], [4.316, 3.228, 9.417], [0.268, 1.223, 5.378], [9.039, 2.71, 11.632], [9.171, 1.807, 7.364], [7.974, 6.078, 5.25], [3.163, 2.641, 13.793], [6.774, 4.021, 6.228], [9.333, 6.546, 7.991], [8.226, 0.248, 11.962], [2.059, 8.61, 8.496], [8.566, 8.532, 10.733], [5.366, 3.629, 8.31], [9.253, 6.407, 9.58], [2.837, 3.448, 8.869], [5.029, 7.729, 9.23], [8.251, 4.642, 6.028], [5.039, 6.337, 12.692], [7.681, 6.374, 11.939], [3.928, 3.966, 13.111], [6.03, 10.327, 8.433], [4.247, 4.987, 6.265], [6.582, 10.394, 9.972], [10.263, 1.562, 8.516], [2.424, 8.915, 10.044], [8.074, 7.434, 7.437], [4.642, 2.486, 6.011], [9.298, 1.867, 5.744], [9.106, 3.44, 5.306], [0.362, 0.77, 12.21], [2.879, 0.58, 5.918], [7.41, 9.595, 11.193], [1.265, 6.33, 11.384], [4.71, 0.629, 7.892], [7.489, 8.835, 5.323], [3.098, 1.337, 12.755], [4.408, 0.924, 6.302], [2.236, 10.412, 10.619], [1.884, 1.098, 11.71], [7.22, 0.104, 7.379], [3.691, 5.579, 13.331], [5.75, 8.758, 8.196], [9.016, 5.047, 7.418], [2.831, 7.26, 6.362], [1.736, 2.551, 10.981], [4.004, 8.577, 10.136], [1.318, 0.357, 6.298], [1.547, 7.996, 7.089], [1.456, 3.594, 9.811], [2.404, 5.965, 12.418], [1.307, 5.135, 10.245], [7.268, 7.373, 6.003], [4.265, 6.544, 6.685], [9.642, 2.341, 15.738], [5.257, 3.793, 6.697], [1.049, 0.831, 7.835], [6.198, 7.073, 11.862], [5.643, 7.14, 6.043], [7.098, 10.354, 5.768], [4.879, 2.861, 10.783], [1.564, 7.814, 10.825], [0.276, 7.023, 7.371], [9.477, 1.179, 11.45], [4.598, 9.861, 15.19], [0.246, 3.076, 8.908], [8.124, 0.929, 5.106], [8.934, 6.971, 11.072], [1.623, 2.918, 14.122], [-0.089, 2.538, 23.32], [-0.088, 7.792, 23.318], [5.164, 3.691, 23.741], [8.976, 10.5, 20.145], [4.987, 2.457, 16.977], [8.665, 8.942, 23.742], [8.662, 10.377, 22.214], [0.09, 1.847, 19.635], [2.068, 10.928, 15.587], [1.656, 8.94, 23.744], [6.911, 7.794, 23.323], [6.911, 1.288, 21.733], [3.41, 1.288, 21.731], [1.661, 5.126, 22.221], [5.162, 8.942, 23.75], [8.662, 6.5, 23.691], [3.72, 2.911, 18.479], [5.068, 10.864, 20.107], [0.589, 6.231, 17.742], [3.312, 6.85, 19.706], [1.153, 2.26, 16.009], [7.012, 0.611, 19.533], [1.73, 4.097, 16.548], [6.915, 4.014, 21.926], [3.411, 6.539, 21.736], [-0.086, 6.531, 21.738], [5.07, 5.152, 20.117], [-0.087, 4.005, 21.929], [3.411, 7.79, 23.322], [5.158, 1.25, 23.688], [1.66, 10.375, 22.213], [3.999, 0.536, 17.579], [-0.089, 9.255, 21.92], [1.664, 6.498, 23.692], [5.163, 5.131, 22.217], [6.063, 6.955, 15.726], [3.194, 1.179, 19.543], [8.214, 4.07, 17.41], [5.161, 10.379, 22.219], [8.665, 5.129, 22.22], [6.496, 4.364, 19.114], [6.33, 2.326, 18.666], [1.414, 10.604, 19.987], [2.156, 6.435, 16.393], [3.232, 5.811, 17.962], [1.659, 3.687, 23.749], [-0.226, 8.998, 17.56], [3.412, 4.013, 21.932], [8.256, 4.79, 20.048], [1.93, 5.336, 20.163], [1.973, 4.106, 18.644], [6.945, 6.214, 18.298], [8.66, 1.248, 23.686], [3.412, 9.262, 21.933], [-0.089, 1.281, 21.735], [0.602, 7.383, 15.308], [4.977, 7.914, 19.842], [6.91, 6.54, 21.738], [8.685, 6.552, 16.632], [6.87, 7.658, 19.716], [8.662, 3.69, 23.746], [5.16, 6.5, 23.691], [8.776, 8.863, 15.248], [6.912, 2.544, 23.316], [9.368, 5.61, 18.478], [6.91, 9.262, 21.932], [1.66, 1.245, 23.685], [3.41, 2.54, 23.317], [0.024, 8.811, 19.531], [1.775, 8.07, 19.692], [7.491, 4.922, 14.886], [-0.073, 3.794, 18.871], [3.37, 5.975, 14.82], [6.887, 1.926, 16.111], [6.654, 9.25, 15.373], [9.062, 7.419, 19.529], [1.256, 1.693, 17.931], [7.008, 9.363, 18.725], [8.774, 1.535, 18.263], [6.933, 2.861, 11.333], [6.943, 5.741, 16.284], [9.772, 7.97, 16.211], [8.336, 2.44, 16.888], [6.38, 8.699, 12.102], [2.846, 8.379, 16.705], [6.147, 3.433, 14.033], [5.694, 4.358, 17.027], [8.942, 3.645, 13.665], [3.352, 9.974, 16.257], [1.85, 2.638, 20.176], [4.117, 2.391, 15.107]]}, "run_times": ["melt and quench of 2 cells with the learned potential PET-MAD, 64 runs (164 atoms): 2,254 to 5,257 s each on 4 vCPUs (AMD EPYC, Intel Xeon).", "r²SCAN relaxation, 126 runs (164 atoms): 85 to 1,202 s each on 16 vCPUs (AMD EPYC, Intel Xeon).", "HSE06 single point, 4 runs (164 atoms): 884 to 1,703 s each on 16 vCPUs (Intel Xeon)."]}